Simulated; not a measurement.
{"material": "amorphous SiO₂", "nominal_atomic_percent": {"O": 66.67, "Si": 33.33}, "how_its_cells_were_made": "The learned potential PET-MAD-S 1.6 cooled 6 melts of about 99 atoms (starting temperature 4300 to 4500 K) at 95 to 99 K/ps, with its pressure corrected to DFT's, to 45% of their starting temperature, and then to 300 K in a few ps. VASP, in r²SCAN+rVV10 without spin, then relaxed each glass's atoms and volume at 0 K. Springs kept the hot anions from pairing. So fast a quench leaves more disorder than a real glass has, and the composition may really crystallise or unmix.", "cell": "Number 4 of 6. One cell's values scatter about the glass's.", "atoms_in_the_cell": {"O": 66, "Si": 33}, "structure": {"method": "A learned potential's quench, last relaxed in r²SCAN+rVV10 by our DFT code.", "cubic_cell_side_angstrom": 11.44, "positions_angstrom": {"O": [[2.36, 0.56, 6.97], [7.26, 8.28, 2.33], [4.47, 6.92, 9.71], [6.74, 3.61, 10.25], [0.86, 1.02, 4.86], [1.68, 11.35, 2.62], [3.64, 9.94, 7.84], [3.22, 0.52, 9.43], [3.33, 7.08, 4.17], [1.48, 7.31, 11.35], [5.48, 4.08, 1.02], [11.4, 6.47, 9.49], [5.05, 9.77, 2.4], [8.71, 6.03, 2.92], [6.35, 6.21, 11.26], [5.83, 3.1, 6.31], [2.71, 9.35, 1.32], [5.7, 8.12, 4.39], [11.42, 9.76, 1.42], [2.11, 4.71, 0.13], [9.63, 7.86, 1.23], [5.09, 5.11, 7.85], [10.75, 8.75, 5.96], [10.89, 4.33, 8.11], [5.17, 5.57, 5.33], [5.05, 8.7, 0.06], [3.84, 6.52, 0.74], [0.76, 7.05, 4.49], [5.31, 6.0, 2.84], [2.76, 2.19, 11.32], [6.93, 0.73, 5.96], [1.6, 11.28, 11.41], [8.27, 7.74, 6.08], [0.18, 2.99, 11.15], [1.09, 2.88, 6.71], [8.96, 10.19, 0.32], [8.55, 1.13, 1.56], [9.18, 2.88, 9.92], [10.96, 8.82, 10.5], [3.89, 7.44, 7.36], [1.82, 8.57, 6.39], [1.7, 6.21, 2.23], [7.2, 2.0, 8.26], [8.72, 1.06, 4.14], [8.07, 4.53, 0.89], [6.56, 7.25, 8.01], [10.9, 1.29, 2.65], [0.17, 6.5, 6.92], [1.79, 8.39, 8.98], [7.61, 0.94, 10.63], [9.35, 8.44, 3.8], [10.24, 0.76, 10.98], [4.18, 11.27, 0.35], [9.36, 3.35, 2.89], [7.42, 5.24, 6.57], [9.17, 6.39, 8.12], [2.15, 4.74, 4.34], [4.92, 0.87, 7.52], [11.33, 1.86, 8.81], [3.08, 2.39, 5.18], [8.8, 10.32, 5.67], [1.79, 2.54, 2.92], [6.95, 10.46, 3.91], [4.25, 3.56, 3.21], [6.91, 4.03, 3.22], [1.81, 3.58, 9.2]], "Si": [[2.97, 0.61, 11.0], [0.7, 7.79, 10.04], [6.22, 1.68, 7.02], [3.56, 0.11, 7.93], [8.73, 7.62, 2.56], [4.98, 7.1, 11.21], [1.85, 1.68, 5.96], [5.03, 6.69, 8.23], [10.59, 2.13, 10.23], [2.27, 6.19, 0.74], [1.74, 3.36, 10.83], [4.26, 9.77, 1.01], [4.89, 6.72, 4.23], [10.24, 9.17, 0.48], [1.45, 10.4, 1.34], [5.45, 4.4, 2.59], [0.59, 3.19, 8.19], [0.94, 1.2, 3.26], [7.66, 2.35, 9.77], [0.53, 7.72, 5.94], [7.87, 6.67, 7.21], [7.84, 11.38, 4.9], [6.26, 9.16, 3.26], [8.3, 4.51, 2.5], [5.89, 4.69, 6.49], [6.67, 4.62, 0.07], [9.37, 1.72, 2.83], [2.77, 8.58, 7.69], [9.27, 8.81, 5.38], [1.99, 6.26, 3.81], [8.8, 0.36, 0.16], [10.73, 5.93, 8.14], [2.82, 3.34, 3.9]]}}, "density": {"method": "The volume that VASP's r²SCAN+rVV10 gave after the learned potential's quench.", "known_error": "It was 4% from the measured density (root mean square) in 45 oxide glasses and dense films.", "g_per_cm3": 2.2}, "thermal_conductivity": {"method": "Calculated by the harmonic theory of Allen and Feldman, in r²SCAN+rVV10 without spin, by our plane-wave PAW DFT code. That relaxed the cell's atoms again at its volume, to 0.003 eV/Å, and found its force constants by perturbation theory, at 500 eV and Γ. They were interpolated to 4×4×4 wavevectors, with the long-ranged forces of the Born charges. A mode's diffusivity sums its couplings to the others by the heat flux, and we gave that sum's delta function a Gaussian's standard deviation of 1.5 meV, which is four spacings of the lower half of the modes. The modes have Bose–Einstein statistics, and the structure is frozen at every temperature. Anharmonicity, the long free paths of sound waves, any electrons' heat and a film's interfaces are left out.", "known_error": "It usually reads low, and it failed its check on films. For about 55 bulk oxide glasses at room temperature, it gave a median 0.8 of the measured value, and 0.65 to 1.1 for eight in ten. About a quarter of those were measured as diffusivities, which we multiplied by our own heat capacities. For 19 oxide and nitride films the median was 0.8 too, but that range was 0.5 to 1.6, and it predicted the changes between one laboratory's films no better than assuming none. In–Zn and In–Ga–Zn oxides read 0.45 to 0.75, and no oxide of Hf or Zr could be checked. Other temperatures are nearly unchecked, and the cold values can be much lower still, as Si₃N₄'s was at 100 K.", "at_300_k_w_per_m_k": 1.07, "along_x_y_and_z_at_300_k_w_per_m_k": [0.997, 1.13, 1.08], "by_temperature_w_per_m_k": {"100 K": 0.553, "150 K": 0.755, "200 K": 0.894, "250 K": 0.994, "300 K": 1.07, "400 K": 1.17, "500 K": 1.23, "600 K": 1.27}}, "dielectric_response": {"method": "Perturbation theory in r²SCAN+rVV10 by our DFT code, on a shifted 2×2×2 mesh, with the ions' part from the harmonic modes at Γ. One soft mode can dominate that part in a cell.", "known_error": "These weren't themselves checked against measurements. In 356 oxide cells both constants were a median 2% above those of a method in VASP, whose static constant erred by about 25% against measured oxides. That one was 1.6 to 1.8 times too high for five of nine films with much La or Zr, and only 0.4 to 0.6 of the four highest measured constants, those of Nb₂O₅, SrTa₂O₆, LaLuO₃ and a bismuth borate.", "electronic_dielectric_constant": 2.12, "static_dielectric_constant": 3.71, "mean_born_charges_e": {"O": -1.61, "Si": 3.21}}, "run_times": ["r²SCAN+rVV10 relaxation, perturbation theory with a field and Allen–Feldman sums in our DFT code (99 atoms): 396 s on 16 vCPUs (AMD EPYC)."]}